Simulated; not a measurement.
{"title": "CH₃* + H* → CH₂* + H₂(g), at two bonded surface atoms (Ga–CH₃ and N–H) on GaN(10-10)", "sort": "elimination from an adsorbed fragment", "process": "epitaxy on GaN from the vapour, or its doping, pretreatment or contamination", "equation": "CH₃* + H* → CH₂* + H₂(g)", "surface": "GaN(10-10): the unreconstructed m-plane. It is clean but for the reacting site. The site is two bonded surface atoms (Ga and N), of which the first bears CH₃ and the second H. In the equation, * marks a group on the surface.", "series": [{"series": "elimination from an adsorbed fragment, as the reaction changes (crystal: GaN; face: (10-10); cover of the other sites: none; site: two bonded surface atoms)", "what_changes": "the reaction", "here": "CH₃* + H* → CH₂* + H₂(g), at two bonded surface atoms (Ga–CH₃ and N–H)"}, {"series": "elimination from an adsorbed fragment, as the crystal changes (reaction: CH₃* + H* → CH₂* + H₂(g); face: (10-10); cover of the other sites: none; site: two bonded surface atoms)", "what_changes": "the crystal", "here": "GaN, at two bonded surface atoms (Ga–CH₃ and N–H)"}], "method": {"slab": "The slab has 6 atomic layers, and was built at the bulk's r²SCAN+rVV10 lattice constants. Its lowest two layers are held, as is the underside's ending of H. The top's reconstruction and cover were chosen, and weren't tested against others. For this record DFT relaxed all but the 48 held atoms of the slab's 117 (Ga₄₈CH₂₀N₄₈), in a periodic cell of 12.71 by 10.35 Å at 90° (1.32 nm²) that is 22.5 Å high.", "dft": "Plane-wave PAW DFT in our DFT code, with a cutoff of 510 eV (around which the plane waves fade out), a 2×2 mesh of k-points shifted from Γ by 0.5 and 0.5 of a step, Gaussian smearing of 0.02 eV and a dipole correction. Each gas is one molecule in a box, at the same cutoff. Structures were converged on r²SCAN+rVV10's own forces, to 0.03 eV/Å unless a doubt says otherwise, by our optimiser, in which a learned potential only chooses the next point. Each energy is then a single point with a search for lower electronic states, magnetic ones included. The values in HSE06-D3(BJ), rev-vdW-DF2, RPBE and ωB97M-V are such single points on r²SCAN+rVV10's structures, and not those methods' own minima or saddles. RPBE has no dispersion term, so can put a state that dispersion binds, as it does a large adsorbed molecule, far too high.", "search": "Paths were searched with the potential PET-MAD (PET-MAD-S 1.6, learned from r²SCAN without spin), with D3(BJ) added. From 6 choices of reacting atoms it relaxed 95 poses with the bonds half made, tried to climb from 4 of them to saddles, and drove the bonds from 10 other starts, and found 6 paths, repeats included. The choices were of these sorts: the group's H leaves with the other site's H; the group's H leaves with the other site's H, and its C atom bonds to that site. One of the lowest paths was then tried in DFT. Each saddle has a negative curvature in DFT, and was followed down on both sides. A lower path, or another reaction altogether, may exist.", "zero_point_terms": "They are harmonic, from the vibrations of 9 atoms at and around the reacting bonds, with all the others held. Each is for r²SCAN+rVV10's own states, and needn't suit a method whose value is between others. "}, "known_errors": ["This sort of step hasn't been checked against measurements. Where 17 of our saddles' energies from the gas were set against experiments, mostly for small molecules on silicon and metals, r²SCAN+rVV10 was off by 0.38 eV on average (70% of their mean size), and too low in 16. On the same structures the error was 0.30 eV (55%) in rev-vdW-DF2, 0.28 eV (51%) in RPBE.", "In 94 random steps of this kind, a second search with two to four times the tries found a path more than 0.1 eV lower, or one with no barrier, in 6, where barriers averaged 1.0 eV. Six slower ones hadn't ended, and neither search can find a mechanism that wasn't among its routes.", "On our structures, mostly of non-metals, VASP's single points repeated 133 of r²SCAN+rVV10's barriers to 0.008 eV on average (1% of their mean size), and 159 reaction energies to 0.012 eV (1%). A finer k-mesh moved such values by under 0.01 eV on average (under 1%), and by 0.17 eV at most.", "Energies are electronic ones, extrapolated to no smearing, with no zero-point, thermal or entropy terms and no spin–orbit coupling. They hold for this slab and coverage, and the slab's size wasn't varied for this case."], "doubts": ["Some of these results are doubtful; see the notes after them."], "reacting_bonds": {"site_and_mechanism": "the group's H leaves with the other site's H", "bonds_to_form": ["H115–H113"], "bonds_to_break": ["C114–H115", "N6–H113"]}, "outcome": "One saddle was found on the path.", "values": [{"quantity": "barrier", "definition": "The energy of the saddle less that of the surface before the step.", "eV": {"r²SCAN+rVV10": 4.55, "HSE06-D3(BJ)": 4.84, "rev-vdW-DF2": 4.24, "RPBE": 4.38, "ωB97M-V": 5.0}, "agreement": "The slab's 4 methods with dispersion span 0.76 eV, or 17% of r²SCAN+rVV10's value.", "zero_point_term_to_add_eV": {"r²SCAN+rVV10": -0.28}}, {"quantity": "reverse barrier, with further reactions", "definition": "The energy of the saddle less that of the path's end. It isn't that of the equation as written, since other bonds have changed too (in the path's end, N14–C114 formed).", "eV": {"r²SCAN+rVV10": 1.88, "HSE06-D3(BJ)": 2.09, "rev-vdW-DF2": 1.9, "RPBE": 1.98, "ωB97M-V": 2.24}, "agreement": "The slab's 4 methods with dispersion span 0.36 eV, or 19% of r²SCAN+rVV10's value.", "zero_point_term_to_add_eV": {"r²SCAN+rVV10": -0.06}}, {"quantity": "reaction energy, with further reactions", "definition": "The energy of the products apart less that of the surface before the step. It's negative where the step releases energy. The surface after was relaxed from this path's end, and may not be in its lowest form. It isn't that of the equation as written, since other bonds have changed too (in the surface after the step, N14–C114 formed).", "eV": {"r²SCAN+rVV10": 2.74, "HSE06-D3(BJ)": 2.84, "rev-vdW-DF2": 2.4, "RPBE": 2.39, "ωB97M-V": 2.83}, "agreement": "The slab's 4 methods with dispersion agree on the sign, and span 0.44 eV, or 16% of r²SCAN+rVV10's value. RPBE, without dispersion, has the same sign as r²SCAN+rVV10.", "zero_point_term_to_add_eV": {"r²SCAN+rVV10": -0.29}}, {"quantity": "reaction energy to the lowest product found", "definition": "The same equation's energy, to the lowest product of a separate search over sites and conformers, which a learned potential proposed and DFT relaxed. No path to that product was calculated. This case's series take this value. Its route or site, before it relaxed: the group's H leaves with the other site's H, and its C atom bonds to that site. In it N6 is bonded to C114, Ga26, Ga27 and Ga2; C114 is bonded to H117, H116, N6 and Ga2.", "eV": {"r²SCAN+rVV10": 2.67, "HSE06-D3(BJ)": 2.75, "rev-vdW-DF2": 2.42, "RPBE": 2.43, "ωB97M-V": 2.76}, "agreement": "The slab's 4 methods with dispersion agree on the sign, and span 0.34 eV, or 13% of r²SCAN+rVV10's value. RPBE, without dispersion, has the same sign as r²SCAN+rVV10."}, {"quantity": "reaction energy before anything leaves, with further reactions", "definition": "The energy of the path's end less that of the surface before the step. It isn't that of the equation as written, since other bonds have changed too (in the path's end, N14–C114 formed).", "eV": {"r²SCAN+rVV10": 2.68, "HSE06-D3(BJ)": 2.76, "rev-vdW-DF2": 2.35, "RPBE": 2.4, "ωB97M-V": 2.76}, "agreement": "The slab's 4 methods with dispersion agree on the sign, and span 0.41 eV, or 15% of r²SCAN+rVV10's value. RPBE, without dispersion, has the same sign as r²SCAN+rVV10.", "zero_point_term_to_add_eV": {"r²SCAN+rVV10": -0.23}}, {"quantity": "desorption energy of what leaves, with further reactions", "definition": "The energy of the products apart less that of the path's end. It includes the surface's relaxation afterwards, and no barrier to it was searched for. It isn't that of the equation as written, since other bonds have changed too (in the surface after the step, N14–C114 formed; in the path's end, N14–C114 formed).", "eV": {"r²SCAN+rVV10": 0.06, "HSE06-D3(BJ)": 0.09, "rev-vdW-DF2": 0.06, "RPBE": -0.01, "ωB97M-V": 0.07}, "agreement": "The slab's 4 methods with dispersion agree on the sign, and span 0.03 eV.", "zero_point_term_to_add_eV": {"r²SCAN+rVV10": -0.07}}], "rate_constants": {"about": "log₁₀ of rates in s⁻¹ over one saddle at one site, by harmonic transition-state theory. Each takes its method's energies, and r²SCAN+rVV10's quantum vibrations of the atoms that the zero-point terms cover, with those under 50 cm⁻¹ raised to that. The spread is that of the methods with dispersion. It isn't the whole error, since tunnelling, other paths, anharmonic motion and the other atoms' entropy are left out. None is given where a barrier is too low for the theory, or from a molecule that the method binds by under 3kT. They haven't been checked against measurements, and aren't rates of growth or etching.", "tables": [{"of": "From the surface before the step over the saddle.", "rates": [{"celsius": 700, "log10_per_second": {"r²SCAN+rVV10": -9.2, "HSE06-D3(BJ)": -10.7, "rev-vdW-DF2": -7.6, "RPBE": -8.3, "ωB97M-V": -11.5}, "spread_in_decades": 3.9}, {"celsius": 900, "log10_per_second": {"r²SCAN+rVV10": -5.3, "HSE06-D3(BJ)": -6.6, "rev-vdW-DF2": -4.0, "RPBE": -4.6, "ωB97M-V": -7.3}, "spread_in_decades": 3.3}, {"celsius": 1100, "log10_per_second": {"r²SCAN+rVV10": -2.6, "HSE06-D3(BJ)": -3.6, "rev-vdW-DF2": -1.4, "RPBE": -1.9, "ωB97M-V": -4.2}, "spread_in_decades": 2.8}]}]}, "states": {"about": "All of these are r²SCAN+rVV10's, unless a key names another method. An atom's number is its place in the cell, and a bonded neighbour is any atom within about 1.3 times the sum of the covalent radii, which at a saddle can be a mere contact. Energies count from the surface before the step, with any arriving gas far away. An imaginary wavenumber is from DFT's curvature along a direction that the optimiser's model gave, so its size is a lower limit. Stiff vibrations are the harmonic ones above 1300 cm⁻¹, of the atoms around the reacting bonds alone. A slab's gap and edges are those of the whole thin slab at its k-points, surface states and underside included, so they aren't the material's own. Those points omit Γ, so they can overstate even the slab's gap, and serve only to compare states. Where a molecule has no bound empty level, its LUMO is a state of its box. The dipole is the whole cell's, and is positive where its positive end is on top.", "in_order": [{"state": "the surface before the step", "is": "a minimum", "energy_eV": 0.0, "lengths_Å": {"H115–H113": 4.04, "C114–H115": 1.09, "N6–H113": 1.02}, "stiff_vibrations_per_cm": [1452, 1461, 3020, 3087, 3127, 3446], "bonded_neighbours_Å": {"N6": "H113 1.02, Ga26 1.93, Ga27 1.93, Ga2 1.99", "H113": "N6 1.02", "C114": "H115 1.09, H117 1.09, H116 1.09, Ga2 1.95", "H115": "C114 1.09"}, "bader_charges_e": {"N6": -1.48, "H113": 0.35, "C114": -0.42, "H115": 0.03}, "gap_eV": {"r²SCAN+rVV10": 2.69, "HSE06-D3(BJ)": 3.51}, "band_edges_from_the_vacuum_eV": {"r²SCAN+rVV10": {"highest_filled": -5.79, "lowest_empty": -3.1}, "HSE06-D3(BJ)": {"highest_filled": -6.22, "lowest_empty": -2.71}}, "dipole_e_Å": 0.22}, {"state": "the path's start", "is": "a minimum", "energy_eV": 0.01, "lengths_Å": {"H115–H113": 2.65, "C114–H115": 1.09, "N6–H113": 1.02}}, {"state": "the saddle", "is": "a saddle", "energy_eV": 4.55, "lengths_Å": {"H115–H113": 0.84, "C114–H115": 1.79, "N6–H113": 1.89}, "angles_deg": {"C114–H115–H113": 122, "N6–H113–H115": 144}, "imaginary_wavenumber_per_cm": 605, "stiff_vibrations_per_cm": [1385, 2811, 3077, 3175], "bonded_neighbours_Å": {"N6": "Ga2 1.89, Ga26 1.90, Ga27 1.90", "H113": "H115 0.84", "C114": "H116 1.09, H117 1.09, Ga2 1.98", "H115": "H113 0.84"}, "bader_charges_e": {"N6": -1.56, "H113": 0.16, "C114": -0.31, "H115": -0.11}, "gap_eV": {"r²SCAN+rVV10": 2.0, "HSE06-D3(BJ)": 2.7}, "dipole_e_Å": 0.37}, {"state": "the path's end", "is": "a minimum", "energy_eV": 2.68, "lengths_Å": {"H115–H113": 0.75, "C114–H115": 3.55, "N6–H113": 2.77}, "stiff_vibrations_per_cm": [1459, 3020, 3081, 4335], "bonded_neighbours_Å": {"N6": "Ga26 1.87, Ga27 1.87, Ga2 1.91", "H113": "H115 0.75", "C114": "H116 1.09, H117 1.09, N14 1.53, Ga2 2.12", "H115": "H113 0.75"}, "bader_charges_e": {"N6": -1.61, "H113": 0.02, "C114": -0.05, "H115": -0.03}, "gap_eV": {"r²SCAN+rVV10": 1.96, "HSE06-D3(BJ)": 2.79}, "dipole_e_Å": 0.26, "other_bonds_since_the_reactants": "N14–C114 formed"}, {"state": "the surface after the step", "is": "a minimum", "stiff_vibrations_per_cm": [1457, 3018, 3078], "bonded_neighbours_Å": {"N6": "Ga26 1.87, Ga27 1.87, Ga2 1.91", "C114": "H117 1.09, H116 1.09, N14 1.53, Ga2 2.12"}, "bader_charges_e": {"N6": -1.62, "C114": -0.06}, "gap_eV": {"r²SCAN+rVV10": 1.95, "HSE06-D3(BJ)": 2.78}, "band_edges_from_the_vacuum_eV": {"r²SCAN+rVV10": {"highest_filled": -5.21, "lowest_empty": -3.26}, "HSE06-D3(BJ)": {"highest_filled": -5.63, "lowest_empty": -2.85}}, "dipole_e_Å": 0.27, "other_bonds_since_the_reactants": "N14–C114 formed"}, {"state": "the leaving gas", "is": "a molecule of H₂", "lengths_Å": {"H115–H113": 0.74}, "stiff_vibrations_per_cm": [4432], "bonded_neighbours_Å": {"H113": "H115 0.74", "H115": "H113 0.74"}, "bader_charges_e": {"H113": 0.0, "H115": 0.0}, "homo_lumo_gap_eV": {"r²SCAN+rVV10": 10.91, "HSE06-D3(BJ)": 11.49}}]}, "structures": {"about": "Positions in Å of the reacting groups and the atoms that hold them, with the vacuum along +z. The slab is periodic in its plane, so two bonded atoms may be printed a cell apart. The minima and saddles are r²SCAN+rVV10's.", "the path's start": "Ga2 4.77 2.51 14.05; N6 4.77 4.49 13.86; N14 4.77 -0.66 13.86; Ga26 3.14 5.12 13.02; Ga27 6.39 5.12 13.02; H113 4.77 4.82 14.83; C114 4.77 1.99 15.94; H115 4.77 2.85 16.60; H116 3.89 1.38 16.16; H117 5.64 1.37 16.15", "the saddle": "Ga2 4.77 2.51 13.82; N6 4.77 4.40 13.96; N14 4.77 -0.56 13.93; Ga26 3.22 5.10 13.12; Ga27 6.31 5.10 13.12; H113 4.77 3.76 15.74; C114 4.77 1.44 15.48; H115 4.77 3.07 16.21; H116 3.86 1.10 15.99; H117 5.67 1.10 15.99", "the path's end": "Ga2 4.77 2.42 13.99; N6 4.77 4.32 13.94; N14 4.77 -0.45 13.92; Ga26 3.24 5.06 13.14; Ga27 6.29 5.06 13.14; H113 4.91 3.80 16.66; C114 4.76 0.58 15.05; H115 4.92 3.36 17.26; H116 3.88 0.45 15.67; H117 5.65 0.46 15.67"}, "notes_on_the_results": {"doubts": ["By the path's end, N14–C114 formed too. The equation doesn't show that, and the energies include it."]}, "run_times": ["relaxations with the learned potential PET-MAD and D3(BJ) (117 atoms): 31 s on 8 vCPUs (Intel Xeon).", "search for the step's paths with the learned potential PET-MAD and D3(BJ) (117 atoms): 2,389 s on 16 vCPUs (AMD EPYC).", "r²SCAN+rVV10 relaxation in our DFT code, with the learned potential PET-MAD choosing the steps, 3 runs (115 to 117 atoms): 141 to 363 s each on 16 vCPUs (AMD EPYC, AMD EPYC 9755, Intel Xeon).", "r²SCAN+rVV10 single point in our DFT code, with a search for lower electronic states, 7 runs (115 to 117 atoms): 122 to 406 s each on 16 vCPUs (AMD EPYC, Intel Xeon, Intel Xeon 6975P-C).", "r²SCAN+rVV10 search for saddles and their ends in our DFT code, with the learned potential PET-MAD choosing the steps (117 atoms): 1,871 s on 16 vCPUs (Intel Xeon).", "r²SCAN+rVV10 relaxation of a molecule in our DFT code, with the learned potential PET-MAD choosing the steps (2 atoms): 14 s on 8 vCPUs (AMD EPYC).", "r²SCAN+rVV10 single point of a molecule in our DFT code, with a search for lower electronic states (2 atoms): 24 s on 8 vCPUs (AMD EPYC 9755).", "rev-vdW-DF2 single point of a molecule in our DFT code, with a search for lower electronic states (2 atoms): 12 s on 8 vCPUs (AMD EPYC 9755).", "RPBE single point of a molecule in our DFT code, with a search for lower electronic states (2 atoms): 18 s on 8 vCPUs (Intel Xeon).", "HSE06-D3(BJ) single point of a molecule in our DFT code, with a search for lower electronic states (2 atoms): 11 s on 8 vCPUs (AMD EPYC).", "ωB97M-V single point of a molecule in our DFT code, with a search for lower electronic states (2 atoms): 30 s on 8 vCPUs (AMD EPYC).", "rev-vdW-DF2 single point in our DFT code, with a search for lower electronic states, 2 runs (115 to 117 atoms): 94 to 126 s each on 16 vCPUs (AMD EPYC, Intel Xeon).", "RPBE single point in our DFT code, with a search for lower electronic states, 2 runs (115 to 117 atoms): 71 to 94 s each on 16 vCPUs (AMD EPYC).", "HSE06-D3(BJ) single point in our DFT code, with a search for lower electronic states (117 atoms): 1,976 s on 16 vCPUs (Intel Xeon).", "ωB97M-V single point in our DFT code, with a search for lower electronic states (117 atoms): 2,428 s on 16 vCPUs (AMD EPYC).", "rev-vdW-DF2 single points on 3 structures in our DFT code, with a search for lower electronic states (117 atoms): 1,233 s on 16 vCPUs (Intel Xeon).", "RPBE single points on 3 structures in our DFT code, with a search for lower electronic states (117 atoms): 200 s on 16 vCPUs (AMD EPYC).", "HSE06-D3(BJ) single points on 3 structures in our DFT code, with a search for lower electronic states (117 atoms): 71 s on one H100.", "ωB97M-V single points on 3 structures in our DFT code, with a search for lower electronic states (117 atoms): 179 s on one H100.", "r²SCAN+rVV10 force constants by finite differences in our DFT code, 4 runs (115 to 117 atoms): 654 to 1,919 s each on 16 vCPUs (AMD EPYC, Intel Xeon).", "r²SCAN+rVV10 force constants by finite differences in our DFT code (2 atoms): 26 s on 8 vCPUs (AMD EPYC).", "search for the lowest product with the learned potential PET-MAD and D3(BJ) (117 atoms): 350 s on 16 vCPUs (AMD EPYC).", "HSE06-D3(BJ) single point in our DFT code, with a search for lower electronic states (115 atoms): 27 s on one H100.", "ωB97M-V single point in our DFT code, with a search for lower electronic states (115 atoms): 56 s on one H100."]}